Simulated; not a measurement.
{"material": "Er₂Pt on Si(001)", "family": "metallic compounds on silicon and germanium", "design": {"semiconductor": "Si", "face": "(001)", "contact": "Er2Pt"}, "name": "Er₂Pt on Si(001)", "semiconductor": "Si", "semiconductor_face": "(001)", "contact": "Er2Pt", "contact_structure": "relaxed from COD 1524412", "contact_space_group": "Pnma", "spin": "none, so any magnetic order is left out", "terminating_element": null, "segregated_element": null, "method": "Periodic cells of alternating semiconductor and contact, each with two interfaces and its own orientation of the contact, which takes the strain. The learned potential PET-MAD chose each cell's endings and arrangement. Our DFT code then relaxed all but the semiconductor's middle in r²SCAN (PAW, 480 eV). A barrier joins r²SCAN's Fermi level to the bulk's HSE06 band edges through the electrostatic potential in that middle, with spin–orbit coupling in the valence edge. It and the interface energy are means of the cell's two interfaces. The interface energy is against the bulk semiconductor and the strained contact, whose strain energy is the learned potential's, at the chemical potentials given, and against the pure element for any added atoms. A relaxation has settled once its forces are under 0.12 eV/Å and the next step promises under 0.03 eV, or once they are under 0.35 eV/Å and two steps have gained under 0.03 eV.", "check_against_measurements": {"summary": "This method failed its comparison with measurements on such contacts. Against published barriers of 12 compound contacts on Si and Ge, half of them sputtered nitrides and most with one reading, it was 0.30 eV off (root mean square). The difference between two contacts was 0.36 eV off, which is worse than the 0.26 eV of predicting none, and had the right sign in only 7 of 18 pairs that differ by 0.2 eV or more. Three of the nitrides, including the worst miss, had an amorphous layer at the interface, which the calculation lacks, but it fails without them too. SiGe and interface energies are unchecked. So these values are this method's, and aren't known to be a real contact's.", "properties": {}}, "known_limit": "Where our DFT code holds a lanthanide's 4f shell in the core, it uses pslibrary's PAW files with an added f projector. That projector was set by agreement with VASP, so a repeat in VASP isn't wholly independent.", "notes": ["the 4f electrons of Er are held in the core, as for a trivalent atom", "every interface is clean and at 0 K; the search lets the outer 3 to 4 Å of each crystal mix, which for a reactive metal can take up most or all of the contact, as that may be only 11 Å thick", "the search is short and can miss the lowest arrangement, and the barriers have no image lowering or band bending", "the k-mesh is shifted to leave out the zone's centre, so states at a band's very edge aren't sampled; a negative barrier means that the Fermi level lies in the band, and its size is rough", "VASP supplied the band edges' small steps from the k-mesh to the true extrema, and the spin–orbit shift", "the learned potential was given Y in place of Er"], "caution": "Some of these results are doubtful; see the notes after them.", "electron_barrier_eV": 0.34, "hole_barrier_eV": 0.78, "hse06_band_gap_eV": 1.12, "interface_energy_J_per_m2": 0.19, "values_are": "means over the cells", "cells_without_a_result": 0, "barrier_standard_error_eV": 0.1, "barrier_standard_error_is": "from the 0.14 eV by which such a contact's cells usually scatter", "chemical_potentials_against_the_elements_eV": {"Si": 0.0, "Er": -0.82, "Pt": -1.63}, "cells": [{"contact_face": "(110)", "contact_strains_percent": [1.6, -0.8], "area_angstrom2": 74.0, "formula": "Er28Pt14Si85", "electron_barrier_eV": 0.37, "hole_barrier_eV": 0.75, "interface_energy_J_per_m2": 0.1, "rough_electron_barriers_at_the_semiconductors_upper_and_lower_faces_from_the_field_in_its_middle_eV": [0.28, 0.46], "k_mesh": [4, 4, 1], "largest_force_eV_per_angstrom": 0.082, "relaxation_settled": true, "thickest_mixed_layer_angstrom": 2.4, "contact_atoms": 42, "contact_atoms_over_3.6_angstrom_from_the_semiconductors": 19, "structure_from_the_learned_potential": {"lattice_angstrom": [[3.846, 7.693, 0.0], [-7.693, 3.846, 0.0], [0.36, 4.142, 36.653]], "species": ["Er", "Er", "Er", "Pt", "Pt", "Er", "Er", "Si", "Er", "Pt", "Er", "Si", "Si", "Si", "Si", "Si", "Si", "Si", "Si", "Si", "Si", "Si", "Si", "Si", "Si", "Si", "Si", "Si", "Si", "Si", "Si", "Si", "Si", "Si", "Si", "Si", "Si", "Si", "Si", "Si", "Si", "Si", "Si", "Si", "Si", "Si", "Si", "Si", "Si", "Si", "Si", "Si", "Si", "Si", "Si", "Si", "Si", "Si", "Si", "Si", "Si", "Si", "Si", "Si", "Si", "Si", "Si", "Si", "Si", "Si", "Si", "Si", "Si", "Si", "Si", "Si", "Si", "Si", "Si", "Si", "Si", "Si", "Si", "Si", "Si", "Si", "Si", "Si", "Si", "Si", "Si", "Pt", "Si", "Si", "Si", "Er", "Er", "Er", "Er", "Er", "Si", "Pt", "Pt", "Er", "Er", "Er", "Pt", "Pt", "Er", "Er", "Er", "Er", "Pt", "Pt", "Er", "Er", "Er", "Er", "Pt", "Pt", "Er", "Er", "Er", "Er", "Pt", "Pt", "Er"], "cartesian_positions_angstrom": [[-2.359, 5.152, -15.017], [3.556, 6.929, -14.835], [1.005, 4.653, -14.331], [-3.85, 7.908, -14.001], [-4.048, 3.073, -14.225], [-1.364, 2.301, -13.283], [-5.486, 5.465, -13.131], [-1.86, 7.1, -13.005], [0.757, 7.365, -12.121], [-1.123, 4.975, -12.303], [-1.842, 9.724, -12.178], [3.703, 7.748, -11.777], [-3.364, 3.948, -11.741], [-4.486, 7.841, -11.632], [0.703, 3.72, -11.357], [-3.641, 1.978, -10.314], [-3.909, 5.845, -10.323], [-4.011, 9.734, -10.242], [0.08, 1.792, -10.184], [-0.042, 5.604, -10.082], [-1.885, 9.65, -8.982], [-2.005, 5.763, -8.865], [-5.717, 5.7, -8.819], [-1.862, 1.957, -8.826], [1.873, 5.814, -8.758], [-1.923, 7.724, -7.56], [-5.757, 3.8, -7.485], [-1.944, 3.868, -7.467], [-5.752, 7.668, -7.486], [1.918, 7.742, -7.438], [-0.027, 7.705, -6.129], [-3.852, 3.828, -6.108], [-3.825, 7.7, -6.14], [-7.68, 3.842, -6.116], [0.004, 3.855, -6.13], [0.0, 9.616, -4.76], [-3.846, 5.77, -4.76], [-3.846, 9.616, -4.76], [0.0, 1.923, -4.76], [0.0, 5.77, -4.76], [1.923, 5.77, -3.4], [-1.923, 1.923, -3.4], [-1.923, 5.77, -3.4], [-1.923, 9.616, -3.4], [-5.77, 5.77, -3.4], [1.923, 7.693, -2.04], [-1.923, 3.846, -2.04], [-1.923, 7.693, -2.04], [-5.77, 3.846, -2.04], [-5.77, 7.693, -2.04], [-3.846, 7.693, -0.68], [-7.693, 3.846, -0.68], [0.0, 3.846, -0.68], [0.0, 7.693, -0.68], [-3.846, 3.846, -0.68], [-3.846, 9.616, 0.68], [0.0, 1.923, 0.68], [0.0, 5.77, 0.68], [0.0, 9.616, 0.68], [-3.846, 5.77, 0.68], [-1.923, 5.77, 2.04], [-1.923, 9.616, 2.04], [-5.77, 5.77, 2.04], [1.923, 5.77, 2.04], [-1.923, 1.923, 2.04], [-1.923, 7.693, 3.4], [-5.77, 3.846, 3.4], [-5.77, 7.693, 3.4], [1.923, 7.693, 3.4], [-1.923, 3.846, 3.4], [0.0, 3.846, 4.76], [0.0, 7.693, 4.76], [-3.846, 3.846, 4.76], [-3.846, 7.693, 4.76], [-3.846, 11.539, 4.76], [0.015, 5.772, 6.132], [-0.022, 9.616, 6.138], [-3.849, 5.758, 6.121], [-3.848, 9.615, 6.107], [0.008, 1.929, 6.104], [-1.92, 5.759, 7.468], [-1.91, 1.928, 7.447], [-1.97, 9.648, 7.501], [1.954, 5.761, 7.49], [-5.776, 5.73, 7.477], [-1.971, 3.83, 8.805], [-1.959, 7.696, 8.826], [1.941, 7.708, 8.829], [-5.637, 7.655, 8.826], [-5.862, 3.858, 8.901], [0.063, 3.774, 10.081], [-3.89, 3.928, 10.244], [0.001, 7.74, 10.136], [3.733, 7.738, 10.38], [-3.786, 7.629, 10.383], [-2.054, 2.07, 11.315], [-1.709, 5.643, 11.19], [1.876, 5.686, 11.325], [-5.83, 5.761, 11.371], [-1.935, 9.737, 11.354], [-3.816, 4.118, 12.681], [0.078, 3.716, 12.713], [-0.318, 7.854, 12.589], [-3.24, 7.057, 13.619], [-0.305, 0.29, 13.63], [0.473, 6.201, 14.526], [-4.391, 9.255, 14.922], [-5.246, 4.441, 14.564], [-1.928, 3.591, 14.725], [1.441, 3.039, 15.304], [-0.897, 9.368, 15.001], [-3.396, 11.378, 16.7], [-2.105, 1.075, 16.304], [-1.397, 5.649, 16.784], [-3.333, 7.751, 17.131], [1.288, 5.963, 17.676], [-4.077, 4.421, 17.421], [-0.836, 3.102, 18.039], [-5.801, 6.31, 18.432], [-2.592, 9.769, 18.887], [0.124, 8.9, 18.775], [-0.363, 0.278, 19.947], [-1.797, 6.042, 19.87], [-4.879, 8.322, 20.153], [0.768, 6.481, 20.81], [-2.449, 3.218, 20.364], [-4.774, 4.886, 21.042]]}, "structure_relaxed_in_r2scan": {"lattice_angstrom": [[3.846, 7.693, 0.0], [-7.693, 3.846, 0.0], [0.398, 4.132, 36.352]], "species": ["Er", "Er", "Er", "Pt", "Pt", "Er", "Er", "Si", "Er", "Pt", "Er", "Si", "Si", "Si", "Si", "Si", "Si", "Si", "Si", "Si", "Si", "Si", "Si", "Si", "Si", "Si", "Si", "Si", "Si", "Si", "Si", "Si", "Si", "Si", "Si", "Si", "Si", "Si", "Si", "Si", "Si", "Si", "Si", "Si", "Si", "Si", "Si", "Si", "Si", "Si", "Si", "Si", "Si", "Si", "Si", "Si", "Si", "Si", "Si", "Si", "Si", "Si", "Si", "Si", "Si", "Si", "Si", "Si", "Si", "Si", "Si", "Si", "Si", "Si", "Si", "Si", "Si", "Si", "Si", "Si", "Si", "Si", "Si", "Si", "Si", "Si", "Si", "Si", "Si", "Si", "Si", "Pt", "Si", "Si", "Si", "Er", "Er", "Er", "Er", "Er", "Si", "Pt", "Pt", "Er", "Er", "Er", "Pt", "Pt", "Er", "Er", "Er", "Er", "Pt", "Pt", "Er", "Er", "Er", "Er", "Pt", "Pt", "Er", "Er", "Er", "Er", "Pt", "Pt", "Er"], "cartesian_positions_angstrom": [[-2.335, 5.18, -14.957], [3.559, 6.942, -14.848], [1.011, 4.696, -14.305], [-3.864, 7.961, -13.983], [-4.022, 3.123, -14.109], [-1.33, 2.335, -13.29], [-5.494, 5.47, -13.111], [-1.972, 7.121, -12.837], [0.683, 7.461, -12.112], [-1.043, 5.021, -12.358], [-1.881, 9.754, -12.157], [3.628, 7.743, -11.804], [-3.323, 3.96, -11.723], [-4.432, 7.796, -11.598], [0.715, 3.702, -11.348], [-3.668, 2.015, -10.291], [-3.867, 5.819, -10.308], [-4.01, 9.728, -10.232], [0.047, 1.777, -10.194], [-0.032, 5.62, -10.106], [-1.891, 9.654, -8.967], [-1.981, 5.752, -8.841], [-5.719, 5.688, -8.848], [-1.872, 1.944, -8.812], [1.873, 5.813, -8.761], [-1.919, 7.721, -7.557], [-5.764, 3.801, -7.482], [-1.94, 3.859, -7.454], [-5.754, 7.659, -7.503], [1.916, 7.732, -7.433], [-0.026, 7.706, -6.126], [-3.855, 3.828, -6.106], [-3.83, 7.696, -6.144], [-7.682, 3.844, -6.113], [0.011, 3.851, -6.128], [0.0, 9.616, -4.76], [-3.846, 5.77, -4.76], [-3.846, 9.616, -4.76], [0.0, 1.923, -4.76], [0.0, 5.77, -4.76], [1.923, 5.77, -3.4], [-1.923, 1.923, -3.4], [-1.923, 5.77, -3.4], [-1.923, 9.616, -3.4], [-5.77, 5.77, -3.4], [1.923, 7.693, -2.04], [-1.923, 3.846, -2.04], [-1.923, 7.693, -2.04], [-5.77, 3.846, -2.04], [-5.77, 7.693, -2.04], [-3.846, 7.693, -0.68], [-7.693, 3.846, -0.68], [0.0, 3.846, -0.68], [0.0, 7.693, -0.68], [-3.846, 3.846, -0.68], [-3.846, 9.616, 0.68], [0.0, 1.923, 0.68], [0.0, 5.77, 0.68], [0.0, 9.616, 0.68], [-3.846, 5.77, 0.68], [-1.923, 5.77, 2.04], [-1.923, 9.616, 2.04], [-5.77, 5.77, 2.04], [1.923, 5.77, 2.04], [-1.923, 1.923, 2.04], [-1.923, 7.693, 3.4], [-5.77, 3.846, 3.4], [-5.77, 7.693, 3.4], [1.923, 7.693, 3.4], [-1.923, 3.846, 3.4], [0.0, 3.846, 4.76], [0.0, 7.693, 4.76], [-3.846, 3.846, 4.76], [-3.846, 7.693, 4.76], [-3.846, 11.539, 4.76], [0.007, 5.773, 6.142], [-0.023, 9.617, 6.147], [-3.848, 5.756, 6.13], [-3.856, 9.62, 6.113], [0.018, 1.93, 6.116], [-1.924, 5.764, 7.482], [-1.904, 1.93, 7.452], [-1.978, 9.652, 7.506], [1.943, 5.781, 7.508], [-5.767, 5.736, 7.505], [-1.982, 3.829, 8.81], [-1.978, 7.71, 8.841], [1.924, 7.733, 8.865], [-5.637, 7.676, 8.857], [-5.839, 3.849, 8.928], [0.049, 3.812, 10.104], [-3.879, 3.891, 10.264], [-0.032, 7.78, 10.164], [3.723, 7.743, 10.435], [-3.774, 7.7, 10.438], [-2.048, 2.102, 11.317], [-1.724, 5.678, 11.165], [1.825, 5.727, 11.262], [-5.85, 5.802, 11.323], [-1.936, 9.814, 11.474], [-3.81, 4.332, 12.68], [0.091, 3.733, 12.727], [-0.311, 7.892, 12.593], [-3.249, 7.183, 13.507], [-0.412, 0.314, 13.607], [0.406, 6.101, 14.427], [-4.53, 9.237, 14.96], [-5.343, 4.297, 14.51], [-1.91, 3.604, 14.671], [1.437, 2.94, 15.258], [-0.826, 9.303, 15.016], [-3.411, 11.275, 16.593], [-2.059, 1.072, 16.216], [-1.382, 5.579, 16.709], [-3.348, 7.68, 17.036], [1.305, 5.919, 17.53], [-4.104, 4.362, 17.347], [-0.83, 3.065, 17.895], [-5.739, 6.327, 18.302], [-2.538, 9.7, 18.718], [0.208, 8.876, 18.641], [-0.315, 0.219, 19.749], [-1.752, 6.038, 19.666], [-4.79, 8.302, 19.975], [0.832, 6.463, 20.571], [-2.44, 3.269, 20.177], [-4.718, 4.967, 20.889]]}}, {"contact_face": "(001)", "contact_strains_percent": [7.0, -2.6], "area_angstrom2": 103.6, "formula": "Er54Pt27Si127", "electron_barrier_eV": 0.3, "hole_barrier_eV": 0.81, "interface_energy_J_per_m2": 0.28, "k_mesh": [4, 2, 1], "largest_force_eV_per_angstrom": 0.04, "relaxation_settled": true, "thickest_mixed_layer_angstrom": 2.4, "contact_atoms": 81, "contact_atoms_over_3.6_angstrom_from_the_semiconductors": 53, "structure_from_the_learned_potential": {"lattice_angstrom": [[3.846, 7.693, 0.0], [-11.539, 3.846, 0.0], [-3.58, -2.403, 44.07]], "species": ["Er", "Er", "Er", "Pt", "Pt", "Pt", "Er", "Er", "Si", "Er", "Pt", "Pt", "Er", "Pt", "Er", "Er", "Er", "Er", "Er", "Si", "Si", "Si", "Si", "Si", "Si", "Si", "Si", "Si", "Si", "Si", "Si", "Si", "Si", "Si", "Si", "Si", "Si", "Si", "Si", "Si", "Si", "Si", "Si", "Si", "Si", "Si", "Si", "Si", "Si", "Si", "Si", "Si", "Si", "Si", "Si", "Si", "Si", "Si", "Si", "Si", "Si", "Si", "Si", "Si", "Si", "Si", "Si", "Si", "Si", "Si", "Si", "Si", "Si", "Si", "Si", "Si", "Si", "Si", "Si", "Si", "Si", "Si", "Si", "Si", "Si", "Si", "Si", "Si", "Si", "Si", "Si", "Si", "Si", "Si", "Si", "Si", "Si", "Si", "Si", "Si", "Si", "Si", "Si", "Si", "Si", "Si", "Si", "Si", "Si", "Si", "Si", "Si", "Si", "Si", "Si", "Si", "Si", "Si", "Si", "Si", "Si", "Si", "Si", "Si", "Si", "Si", "Si", "Si", "Si", "Si", "Si", "Si", "Si", "Si", "Si", "Si", "Si", "Si", "Si", "Si", "Si", "Si", "Si", "Si", "Er", "Er", "Er", "Er", "Er", "Pt", "Er", "Si", "Pt", "Pt", "Er", "Er", "Er", "Er", "Pt", "Pt", "Pt", "Er", "Er", "Er", "Er", "Er", "Pt", "Pt", "Pt", "Er", "Er", "Er", "Er", "Er", "Er", "Pt", "Pt", "Pt", "Er", "Er", "Er", "Er", "Er", "Er", "Pt", "Pt", "Pt", "Er", "Er", "Er", "Er", "Er", "Er", "Pt", "Pt", "Pt", "Er", "Er", "Er", "Er", "Er", "Er", "Pt", "Pt", "Pt", "Er", "Er", "Er"], "cartesian_positions_angstrom": [[-0.836, 3.613, -16.017], [-9.605, 3.907, -15.886], [-3.425, 7.734, -15.598], [-1.27, 0.779, -15.512], [-6.254, 8.549, -15.291], [-3.704, 4.771, -15.403], [0.252, 6.863, -14.96], [-8.778, 7.276, -14.998], [-8.045, 10.243, -14.591], [-5.651, 3.018, -14.344], [-7.94, 4.552, -13.818], [0.305, 4.074, -13.668], [-5.763, 6.293, -13.274], [-1.781, 8.138, -13.315], [-2.104, 1.921, -12.918], [-2.268, 5.391, -12.951], [-5.704, 9.761, -12.709], [2.005, 5.729, -12.175], [-9.745, 5.788, -12.114], [-3.689, 7.797, -11.818], [-0.073, 7.708, -11.681], [-7.568, 7.659, -11.509], [-4.401, 3.8, -11.597], [-7.074, 3.842, -11.604], [-0.364, 3.848, -11.344], [-3.887, 5.835, -10.314], [-3.73, 9.594, -10.265], [-7.551, 9.69, -10.24], [-3.905, 1.898, -10.223], [-0.185, 1.79, -10.212], [-7.549, 5.717, -10.164], [-0.093, 5.869, -10.138], [-9.647, 5.726, -8.931], [1.968, 5.799, -8.903], [-5.678, 9.628, -8.873], [-2.008, 5.788, -8.827], [-2.007, 1.926, -8.804], [-1.91, 9.578, -8.803], [-5.697, 5.81, -8.779], [-9.61, 7.683, -7.567], [-9.597, 3.849, -7.504], [1.907, 7.687, -7.477], [-1.936, 3.858, -7.477], [-5.742, 3.842, -7.478], [-5.748, 7.735, -7.464], [-1.952, 7.68, -7.441], [0.007, -0.001, -6.135], [0.017, 3.849, -6.15], [-7.682, 3.853, -6.128], [-7.706, 7.697, -6.147], [-0.006, 7.681, -6.112], [-3.84, 3.845, -6.105], [-3.855, 7.699, -6.089], [0.0, 1.923, -4.76], [0.0, 5.77, -4.76], [-7.693, 5.77, -4.76], [-7.693, 9.616, -4.76], [-3.846, 1.923, -4.76], [-3.846, 5.77, -4.76], [-3.846, 9.616, -4.76], [-5.77, 9.616, -3.4], [-9.616, 5.77, -3.4], [-5.77, 1.923, -3.4], [-5.77, 5.77, -3.4], [1.923, 5.77, -3.4], [-1.923, 1.923, -3.4], [-1.923, 5.77, -3.4], [-9.616, 3.846, -2.04], [-9.616, 7.693, -2.04], [-5.77, 3.846, -2.04], [-5.77, 7.693, -2.04], [1.923, 7.693, -2.04], [-1.923, 3.846, -2.04], [-1.923, 7.693, -2.04], [-3.846, 7.693, -0.68], [-7.693, 3.846, -0.68], [0.0, 7.693, -0.68], [-3.846, 3.846, -0.68], [-7.693, 7.693, -0.68], [0.0, 0.0, -0.68], [0.0, 3.846, -0.68], [-3.846, 9.616, 0.68], [-7.693, 5.77, 0.68], [-3.846, 1.923, 0.68], [-3.846, 5.77, 0.68], [-7.693, 9.616, 0.68], [0.0, 1.923, 0.68], [0.0, 5.77, 0.68], [-1.923, 5.77, 2.04], [-5.77, 1.923, 2.04], [1.923, 5.77, 2.04], [-1.923, 1.923, 2.04], [-5.77, 5.77, 2.04], [-5.77, 9.616, 2.04], [-9.616, 5.77, 2.04], [-1.923, 7.693, 3.4], [-5.77, 3.846, 3.4], [1.923, 7.693, 3.4], [-1.923, 3.846, 3.4], [-5.77, 7.693, 3.4], [-9.616, 3.846, 3.4], [-9.616, 7.693, 3.4], [0.0, 3.846, 4.76], [0.0, 7.693, 4.76], [-7.693, 7.693, 4.76], [0.0, 0.0, 4.76], [-3.846, 3.846, 4.76], [-3.846, 7.693, 4.76], [-7.693, 3.846, 4.76], [0.001, 5.771, 6.117], [-3.844, 1.921, 6.085], [-7.704, 9.614, 6.137], [-0.022, 1.912, 6.112], [-3.827, 5.776, 6.128], [-3.846, 9.62, 6.136], [-7.697, 5.77, 6.143], [-5.726, 1.934, 7.457], [-1.958, 1.879, 7.46], [-9.659, 5.767, 7.479], [-1.9, 5.74, 7.498], [-5.742, 5.772, 7.492], [1.9, 5.789, 7.503], [-5.779, 9.62, 7.5], [-1.795, 7.709, 8.803], [-1.931, 3.771, 8.818], [1.778, 3.849, 8.816], [-5.667, 3.843, 8.835], [-5.758, 7.696, 8.86], [-9.684, 3.852, 8.859], [1.879, 7.704, 8.899], [-7.646, 3.84, 10.053], [-7.832, 7.654, 10.088], [-3.681, 7.736, 10.131], [-3.768, 3.769, 10.286], [-0.108, 3.758, 10.277], [-0.083, 0.061, 10.281], [0.008, 7.688, 10.375], [-7.63, 5.709, 11.447], [-8.126, 9.572, 11.48], [-3.709, 9.717, 11.548], [-3.303, 5.777, 11.58], [-0.788, 5.617, 11.616], [-3.693, 1.931, 11.853], [-0.023, 2.04, 11.924], [-5.768, 7.788, 12.039], [-9.62, 3.798, 12.405], [-5.56, 4.026, 12.752], [-1.994, 8.042, 13.0], [1.416, 6.951, 13.214], [-1.963, 2.63, 13.319], [-8.91, 7.191, 13.542], [-0.1, 4.248, 13.572], [-7.407, 9.724, 13.792], [-4.278, 6.478, 13.823], [0.029, 1.349, 15.02], [-4.963, 9.128, 15.15], [-2.417, 5.1, 15.159], [-3.571, 1.912, 15.632], [-8.604, 4.328, 15.671], [0.596, 4.328, 15.88], [-2.178, 8.057, 15.848], [-6.089, 5.818, 15.904], [-8.516, 9.633, 16.279], [-9.145, 6.487, 17.37], [-0.142, 6.647, 17.303], [-6.503, 2.787, 17.291], [2.295, 8.266, 17.421], [-4.011, 4.217, 17.461], [-6.52, 8.072, 17.632], [-9.86, 3.305, 18.132], [-1.068, 3.333, 18.054], [-3.669, 7.19, 18.07], [2.069, 5.163, 19.61], [-4.221, 1.432, 19.48], [-6.828, 5.281, 19.593], [-9.825, 6.164, 20.213], [-0.808, 6.185, 20.141], [-3.414, 10.091, 20.118], [-0.773, 0.751, 20.249], [-3.354, 4.669, 20.288], [-5.947, 8.487, 20.408], [-9.223, 3.839, 21.757], [-0.32, 3.811, 21.735], [-2.743, 7.762, 21.662], [-7.929, 9.989, 21.886], [-2.791, 2.282, 21.78], [-5.282, 6.155, 21.905], [-8.389, 7.103, 22.525], [0.731, 7.057, 22.416], [-5.76, 3.304, 22.436], [0.031, 1.264, 23.96], [-2.669, 5.253, 23.855], [-5.031, 8.991, 24.026], [-8.587, 4.171, 24.59], [0.546, 4.17, 24.468], [-2.165, 8.102, 24.546], [-8.437, 9.625, 24.753], [-3.461, 1.947, 24.588], [-6.031, 5.832, 24.74], [-9.162, 6.478, 26.081], [-0.141, 6.534, 25.867], [-6.528, 2.811, 26.032], [2.301, 8.115, 26.259], [-3.999, 4.278, 26.203], [-6.598, 8.035, 26.404], [-9.91, 3.119, 27.217], [-1.116, 3.373, 26.7], [-3.507, 7.144, 26.984]]}, "structure_relaxed_in_r2scan": {"lattice_angstrom": [[3.846, 7.693, 0.0], [-11.539, 3.846, 0.0], [-3.501, -2.405, 43.531]], "species": ["Er", "Er", "Er", "Pt", "Pt", "Pt", "Er", "Er", "Si", "Er", "Pt", "Pt", "Er", "Pt", "Er", "Er", "Er", "Er", "Er", "Si", "Si", "Si", "Si", "Si", "Si", "Si", "Si", "Si", "Si", "Si", "Si", "Si", "Si", "Si", "Si", "Si", "Si", "Si", "Si", "Si", "Si", "Si", "Si", "Si", "Si", "Si", "Si", "Si", "Si", "Si", "Si", "Si", "Si", "Si", "Si", "Si", "Si", "Si", "Si", "Si", "Si", "Si", "Si", "Si", "Si", "Si", "Si", "Si", "Si", "Si", "Si", "Si", "Si", "Si", "Si", "Si", "Si", "Si", "Si", "Si", "Si", "Si", "Si", "Si", "Si", "Si", "Si", "Si", "Si", "Si", "Si", "Si", "Si", "Si", "Si", "Si", "Si", "Si", "Si", "Si", "Si", "Si", "Si", "Si", "Si", "Si", "Si", "Si", "Si", "Si", "Si", "Si", "Si", "Si", "Si", "Si", "Si", "Si", "Si", "Si", "Si", "Si", "Si", "Si", "Si", "Si", "Si", "Si", "Si", "Si", "Si", "Si", "Si", "Si", "Si", "Si", "Si", "Si", "Si", "Si", "Si", "Si", "Si", "Si", "Er", "Er", "Er", "Er", "Er", "Pt", "Er", "Si", "Pt", "Pt", "Er", "Er", "Er", "Er", "Pt", "Pt", "Pt", "Er", "Er", "Er", "Er", "Er", "Pt", "Pt", "Pt", "Er", "Er", "Er", "Er", "Er", "Er", "Pt", "Pt", "Pt", "Er", "Er", "Er", "Er", "Er", "Er", "Pt", "Pt", "Pt", "Er", "Er", "Er", "Er", "Er", "Er", "Pt", "Pt", "Pt", "Er", "Er", "Er", "Er", "Er", "Er", "Pt", "Pt", "Pt", "Er", "Er", "Er"], "cartesian_positions_angstrom": [[-0.805, 3.59, -15.887], [-9.664, 4.0, -15.731], [-3.424, 7.772, -15.41], [-1.267, 0.784, -15.351], [-6.259, 8.519, -15.16], [-3.644, 4.809, -15.129], [0.228, 6.877, -14.835], [-8.774, 7.276, -14.872], [-7.995, 10.253, -14.494], [-5.69, 3.06, -14.321], [-7.947, 4.593, -13.772], [0.32, 4.13, -13.607], [-5.728, 6.312, -13.256], [-1.726, 8.221, -13.231], [-2.175, 1.969, -12.946], [-2.202, 5.46, -12.803], [-5.711, 9.758, -12.617], [2.012, 5.738, -12.16], [-9.794, 5.805, -12.105], [-3.707, 7.794, -11.812], [0.012, 7.699, -11.643], [-7.586, 7.632, -11.553], [-4.446, 3.813, -11.562], [-7.07, 3.849, -11.599], [-0.416, 3.822, -11.311], [-3.907, 5.841, -10.303], [-3.719, 9.594, -10.265], [-7.56, 9.654, -10.247], [-3.899, 1.901, -10.213], [-0.192, 1.763, -10.216], [-7.579, 5.71, -10.163], [-0.08, 5.859, -10.128], [-9.662, 5.721, -8.928], [1.979, 5.773, -8.898], [-5.68, 9.617, -8.882], [-2.009, 5.785, -8.83], [-2.005, 1.914, -8.797], [-1.909, 9.585, -8.799], [-5.717, 5.818, -8.785], [-9.606, 7.67, -7.562], [-9.608, 3.843, -7.516], [1.901, 7.666, -7.481], [-1.936, 3.85, -7.477], [-5.748, 3.851, -7.48], [-5.747, 7.735, -7.458], [-1.953, 7.679, -7.438], [0.001, -0.005, -6.137], [0.018, 3.848, -6.149], [-7.69, 3.852, -6.134], [-7.706, 7.696, -6.141], [-0.007, 7.677, -6.111], [-3.842, 3.846, -6.108], [-3.855, 7.7, -6.088], [0.0, 1.923, -4.76], [0.0, 5.77, -4.76], [-7.693, 5.77, -4.76], [-7.693, 9.616, -4.76], [-3.846, 1.923, -4.76], [-3.846, 5.77, -4.76], [-3.846, 9.616, -4.76], [-5.77, 9.616, -3.4], [-9.616, 5.77, -3.4], [-5.77, 1.923, -3.4], [-5.77, 5.77, -3.4], [1.923, 5.77, -3.4], [-1.923, 1.923, -3.4], [-1.923, 5.77, -3.4], [-9.616, 3.846, -2.04], [-9.616, 7.693, -2.04], [-5.77, 3.846, -2.04], [-5.77, 7.693, -2.04], [1.923, 7.693, -2.04], [-1.923, 3.846, -2.04], [-1.923, 7.693, -2.04], [-3.846, 7.693, -0.68], [-7.693, 3.846, -0.68], [0.0, 7.693, -0.68], [-3.846, 3.846, -0.68], [-7.693, 7.693, -0.68], [0.0, 0.0, -0.68], [0.0, 3.846, -0.68], [-3.846, 9.616, 0.68], [-7.693, 5.77, 0.68], [-3.846, 1.923, 0.68], [-3.846, 5.77, 0.68], [-7.693, 9.616, 0.68], [0.0, 1.923, 0.68], [0.0, 5.77, 0.68], [-1.923, 5.77, 2.04], [-5.77, 1.923, 2.04], [1.923, 5.77, 2.04], [-1.923, 1.923, 2.04], [-5.77, 5.77, 2.04], [-5.77, 9.616, 2.04], [-9.616, 5.77, 2.04], [-1.923, 7.693, 3.4], [-5.77, 3.846, 3.4], [1.923, 7.693, 3.4], [-1.923, 3.846, 3.4], [-5.77, 7.693, 3.4], [-9.616, 3.846, 3.4], [-9.616, 7.693, 3.4], [0.0, 3.846, 4.76], [0.0, 7.693, 4.76], [-7.693, 7.693, 4.76], [0.0, 0.0, 4.76], [-3.846, 3.846, 4.76], [-3.846, 7.693, 4.76], [-7.693, 3.846, 4.76], [0.005, 5.774, 6.136], [-3.836, 1.922, 6.098], [-7.698, 9.616, 6.144], [-0.017, 1.916, 6.116], [-3.818, 5.78, 6.144], [-3.833, 9.62, 6.142], [-7.686, 5.771, 6.15], [-5.719, 1.942, 7.484], [-1.946, 1.894, 7.477], [-9.648, 5.775, 7.48], [-1.895, 5.756, 7.539], [-5.734, 5.784, 7.519], [1.913, 5.811, 7.524], [-5.765, 9.63, 7.506], [-1.778, 7.729, 8.861], [-1.918, 3.776, 8.859], [1.787, 3.863, 8.827], [-5.669, 3.852, 8.877], [-5.746, 7.715, 8.883], [-9.671, 3.866, 8.86], [1.913, 7.727, 8.934], [-7.661, 3.865, 10.097], [-7.825, 7.712, 10.109], [-3.684, 7.733, 10.179], [-3.756, 3.784, 10.339], [-0.078, 3.798, 10.317], [-0.029, 0.103, 10.314], [0.042, 7.708, 10.429], [-7.67, 5.744, 11.478], [-8.17, 9.615, 11.507], [-3.698, 9.735, 11.587], [-3.292, 5.784, 11.635], [-0.784, 5.646, 11.673], [-3.714, 1.929, 11.943], [0.089, 2.101, 11.985], [-5.813, 7.821, 12.083], [-9.619, 3.784, 12.492], [-5.576, 4.052, 12.738], [-2.042, 8.032, 13.024], [1.366, 6.922, 13.285], [-1.913, 2.538, 13.364], [-8.93, 7.101, 13.633], [-0.087, 4.207, 13.6], [-7.435, 9.66, 13.808], [-4.316, 6.456, 13.847], [0.01, 1.208, 15.067], [-5.017, 9.045, 15.175], [-2.411, 5.081, 15.111], [-3.599, 1.879, 15.602], [-8.608, 4.298, 15.669], [0.6, 4.28, 15.895], [-2.184, 8.023, 15.811], [-6.117, 5.76, 15.89], [-8.544, 9.567, 16.271], [-9.182, 6.43, 17.338], [-0.155, 6.61, 17.227], [-6.556, 2.748, 17.227], [2.277, 8.214, 17.338], [-4.03, 4.213, 17.35], [-6.549, 8.023, 17.601], [-9.895, 3.263, 18.061], [-1.122, 3.254, 17.9], [-3.715, 7.145, 17.94], [2.022, 5.104, 19.519], [-4.262, 1.405, 19.342], [-6.86, 5.256, 19.494], [-9.857, 6.112, 20.108], [-0.855, 6.173, 20.01], [-3.451, 10.077, 19.982], [-0.796, 0.709, 20.112], [-3.376, 4.655, 20.113], [-5.965, 8.452, 20.321], [-9.248, 3.794, 21.598], [-0.383, 3.751, 21.531], [-2.779, 7.742, 21.467], [-7.972, 9.952, 21.688], [-2.841, 2.254, 21.538], [-5.307, 6.111, 21.723], [-8.433, 7.057, 22.328], [0.7, 7.036, 22.158], [-5.763, 3.296, 22.199], [0.053, 1.23, 23.806], [-2.719, 5.243, 23.619], [-5.011, 9.003, 23.918], [-8.591, 4.153, 24.39], [0.529, 4.101, 24.198], [-2.173, 8.085, 24.305], [-8.451, 9.605, 24.484], [-3.489, 1.918, 24.294], [-6.044, 5.843, 24.52], [-9.125, 6.504, 25.778], [-0.167, 6.487, 25.523], [-6.481, 2.817, 25.784], [2.229, 8.082, 25.94], [-4.009, 4.277, 25.87], [-6.568, 8.044, 26.189], [-9.861, 3.195, 26.877], [-1.144, 3.332, 26.335], [-3.426, 7.15, 26.69]]}}], "notes_on_the_results": {"notes": ["in all of its cells the two crystals have mixed, so the interface isn't abrupt: the barrier there is that of the mixed layer found, and not of the contact's own crystal and face, and the interface energy includes the heat of that reaction, as far as this thin cell and short search let it go"]}, "run_times": ["structure search with the learned potential PET-MAD, 2 runs (127 to 208 atoms): 570 to 690 s each on 16 vCPUs (AMD EPYC, Intel Xeon).", "r²SCAN relaxation in our DFT code, 2 runs (127 to 208 atoms): 105 to 446 s each on 16 vCPUs (AMD EPYC).", "r²SCAN single point in our DFT code (127 atoms): 603 s on 16 vCPUs (Intel Xeon).", "r²SCAN single point in our DFT code (208 atoms): 92 s on 60 vCPUs (AMD EPYC)."]}